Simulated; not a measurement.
{"material": "HfNi₂Ga on Ga₂AsSb(001)", "family": "metallic compounds on III–V and II–VI semiconductors", "design": {"semiconductor": "Ga2AsSb", "face": "(001)", "contact": "HfNi2Ga"}, "name": "HfNi₂Ga on Ga₂AsSb(001)", "semiconductor": "Ga2AsSb", "semiconductor_face": "(001)", "contact": "HfNi2Ga", "contact_structure": "relaxed from COD 1523077", "contact_space_group": "Fm-3m", "spin": "none, so any magnetic order is left out", "terminating_element": null, "segregated_element": null, "method": "Periodic cells of alternating semiconductor and contact, each with two interfaces and its own orientation of the contact, which takes the strain. The learned potential PET-MAD chose each cell's endings and arrangement. Our DFT code then relaxed all but the semiconductor's middle in r²SCAN (PAW, 480 eV). A barrier joins r²SCAN's Fermi level to the bulk's HSE06 band edges through the electrostatic potential in that middle, with spin–orbit coupling in the valence edge. It and the interface energy are means of the cell's two interfaces. The interface energy is against the bulk semiconductor and the strained contact, whose strain energy is the learned potential's, at the chemical potentials given, which are in the middle of any range that is left free, and against the pure element for any added atoms. That with no reservoir has each cell at the potentials that favour it least, of those that the two crystals allow with the difference between the two mixed elements held as given. A relaxation has settled once its forces are under 0.12 eV/Å and the next step promises under 0.03 eV, or once they are under 0.35 eV/Å and two steps have gained under 0.03 eV.", "check_against_measurements": {"summary": "This method failed its comparison with measurements on such contacts. Against 47 published barriers of cleanly laid contacts on III–V crystals, nearly all pure metals and two on an antimony-covered face, it was 0.30 eV off (root mean square), and 0.19 eV too low on average. The difference between two contacts on one crystal was 0.22 eV off, which is worse than the 0.17 eV of predicting none, though the difference between two semiconductors under one metal did beat that. These compounds, the ordered alloys and interface energies are unchecked. So these values are this method's, and aren't known to be a real contact's.", "properties": {}}, "notes": ["arsenic's chemical potential is against its layers as r²SCAN relaxed them, which lie much further apart than in grey arsenic", "every interface is clean and at 0 K; the search lets the outer 3 to 4 Å of each crystal mix, which for a reactive metal can take up most or all of the contact, as that may be only 11 Å thick", "the search is short and can miss the lowest arrangement, and the barriers have no image lowering or band bending", "the k-mesh is shifted to leave out the zone's centre, so states at a band's very edge aren't sampled; a negative barrier means that the Fermi level lies in the band, and its size is rough", "VASP supplied the band edges' small steps from the k-mesh to the true extrema, and the spin–orbit shift", "the two mixed elements' chemical potentials differ as the energies of formation of GaAs and GaSb do, or as nearly as the contact allows", "Ga₂AsSb is an ordered crystal, which stands for the alloy with equal parts", "a parent compound's calculated gap is 0.2 to 0.4 eV too narrow, so this crystal's is probably narrower than the real alloy's"], "caution": "Some of these results are doubtful; see the notes after them.", "electron_barrier_eV": 0.18, "hole_barrier_eV": 0.23, "hse06_band_gap_eV": 0.41, "interface_energy_J_per_m2": 0.61, "interface_energy_with_no_reservoir_J_per_m2": 1.16, "values_are": "means over the cells", "cells_without_a_result": 0, "barrier_standard_error_eV": 0.21, "barrier_standard_error_is": "from these cells' scatter", "chemical_potentials_against_the_elements_eV": {"Ga": -0.2, "As": -0.63, "Sb": -0.2, "Hf": -1.01, "Ni": -0.5}, "cells": [{"contact_face": "(100)", "contact_strains_percent": [-2.0, -2.0], "area_angstrom2": 69.7, "formula": "As16Ga52Hf20Ni32Sb20", "electron_barrier_eV": 0.38, "hole_barrier_eV": 0.03, "interface_energy_J_per_m2": 0.47, "k_mesh": [4, 4, 1], "largest_force_eV_per_angstrom": 0.024, "relaxation_settled": true, "thickest_mixed_layer_angstrom": 0.0, "contact_atoms": 72, "contact_atoms_over_3.6_angstrom_from_the_semiconductors": 56, "structure_from_the_learned_potential": {"lattice_angstrom": [[8.351, 0.0, 0.0], [0.0, 8.351, 0.0], [-2.05, -2.1, 40.701]], "species": ["Hf", "Hf", "Hf", "Hf", "Ga", "Ga", "Ga", "Ga", "Ni", "Ni", "Ni", "Ni", "Ni", "Ni", "Ni", "Ni", "Ga", "Ga", "Ga", "Ga", "Hf", "Hf", "Hf", "Hf", "Sb", "Sb", "Sb", "Sb", "Ga", "Ga", "Ga", "Ga", "As", "As", "As", "As", "Ga", "Ga", "Ga", "Ga", "Sb", "Sb", "Sb", "Sb", "Ga", "Ga", "Ga", "Ga", "As", "As", "As", "As", "Ga", "Ga", "Ga", "Ga", "Sb", "Sb", "Sb", "Sb", "Ga", "Ga", "Ga", "Ga", "As", "As", "As", "As", "Ga", "Ga", "Ga", "Ga", "Sb", "Sb", "Sb", "Sb", "Ga", "Ga", "Ga", "Ga", "As", "As", "As", "As", "Ga", "Ga", "Ga", "Ga", "Sb", "Sb", "Sb", "Sb", "Hf", "Hf", "Hf", "Hf", "Ga", "Ga", "Ga", "Ga", "Ni", "Ni", "Ni", "Ni", "Ni", "Ni", "Ni", "Ni", "Ga", "Ga", "Ga", "Ga", "Hf", "Hf", "Hf", "Hf", "Ni", "Ni", "Ni", "Ni", "Ni", "Ni", "Ni", "Ni", "Ga", "Ga", "Ga", "Ga", "Hf", "Hf", "Hf", "Hf", "Ni", "Ni", "Ni", "Ni", "Ni", "Ni", "Ni", "Ni"], "cartesian_positions_angstrom": [[-0.002, 0.017, -15.698], [4.174, 4.192, -15.698], [4.174, 0.016, -15.698], [8.349, 4.192, -15.698], [6.263, 6.279, -15.655], [2.089, 2.103, -15.655], [6.265, 2.103, -15.652], [2.087, 6.278, -15.652], [4.179, 6.278, -14.2], [8.349, 6.279, -14.2], [4.181, 2.103, -14.199], [0.01, 2.103, -14.199], [6.259, 0.021, -14.014], [2.083, 4.193, -14.014], [6.258, 4.202, -14.013], [2.083, 0.023, -14.013], [4.171, 8.368, -12.696], [8.347, 4.193, -12.696], [8.347, 0.017, -12.696], [4.171, 4.193, -12.696], [2.085, 6.283, -12.44], [6.261, 2.108, -12.44], [6.26, 6.284, -12.437], [2.085, 2.108, -12.438], [-0.001, 6.269, -10.369], [4.173, 6.269, -10.369], [4.176, 2.093, -10.369], [8.35, 2.093, -10.369], [4.177, 8.357, -8.667], [8.352, 8.356, -8.667], [4.176, 4.181, -8.667], [8.353, 4.181, -8.667], [6.264, 8.355, -7.293], [6.264, 4.179, -7.293], [2.089, 0.004, -7.293], [2.089, 4.179, -7.293], [6.264, 6.268, -5.917], [6.263, 2.092, -5.917], [2.088, 6.268, -5.917], [2.088, 2.092, -5.917], [8.351, 6.264, -4.326], [0.0, 2.088, -4.326], [4.176, 6.264, -4.326], [4.176, 2.088, -4.326], [0.0, 0.0, -2.748], [0.0, 4.176, -2.748], [4.176, 0.0, -2.748], [4.176, 4.176, -2.748], [6.264, 8.351, -1.374], [6.264, 4.176, -1.374], [2.088, 0.0, -1.374], [2.088, 4.176, -1.374], [6.264, 6.264, 0.0], [6.264, 2.088, 0.0], [2.088, 6.264, 0.0], [2.088, 2.088, 0.0], [8.351, 6.264, 1.579], [0.0, 2.088, 1.579], [4.176, 6.264, 1.579], [4.176, 2.088, 1.579], [0.0, 0.0, 3.158], [0.0, 4.176, 3.158], [4.176, 0.0, 3.158], [4.176, 4.176, 3.158], [6.264, 8.351, 4.531], [6.264, 4.176, 4.531], [2.088, 0.0, 4.531], [2.088, 4.176, 4.531], [6.262, 6.264, 5.91], [6.262, 2.089, 5.91], [2.086, 6.264, 5.91], [2.086, 2.089, 5.91], [-0.002, 6.259, 7.492], [4.174, 2.083, 7.492], [4.174, 6.258, 7.492], [-0.002, 2.083, 7.492], [4.175, -0.005, 9.081], [4.175, 4.171, 9.081], [-0.001, -0.005, 9.081], [-0.001, 4.171, 9.081], [2.087, -0.007, 10.457], [6.262, -0.007, 10.457], [6.262, 4.168, 10.457], [2.087, 4.168, 10.457], [6.267, 6.256, 11.831], [2.092, 6.256, 11.831], [6.267, 2.081, 11.83], [2.092, 2.081, 11.831], [0.0, 6.257, 13.535], [4.176, 2.082, 13.536], [4.176, 6.257, 13.535], [0.0, 2.081, 13.535], [0.033, 4.17, 15.603], [4.21, -0.005, 15.603], [0.034, -0.006, 15.604], [4.209, 4.171, 15.604], [2.123, 2.085, 15.862], [6.298, 2.086, 15.863], [6.298, 6.261, 15.863], [2.123, 6.261, 15.863], [2.129, -0.003, 17.181], [6.3, 4.173, 17.181], [2.123, 4.172, 17.182], [6.303, -0.003, 17.182], [4.214, 6.263, 17.366], [0.038, 6.254, 17.366], [4.214, 2.086, 17.366], [0.038, 2.08, 17.366], [0.04, -0.005, 18.817], [4.214, 4.173, 18.817], [4.215, -0.002, 18.818], [0.039, 4.171, 18.818], [6.303, 2.085, 18.863], [2.128, 2.085, 18.863], [2.128, 6.261, 18.863], [6.303, 6.26, 18.863], [0.041, 2.09, 20.37], [0.041, 6.266, 20.37], [4.217, 2.091, 20.37], [4.217, 6.266, 20.37], [6.301, 4.174, 20.38], [6.302, -0.002, 20.38], [2.126, 4.174, 20.38], [2.125, -0.002, 20.38], [2.126, 2.087, 21.932], [2.127, 6.263, 21.932], [6.302, 2.088, 21.932], [6.302, 6.263, 21.932], [4.214, 0.001, 21.933], [4.214, 4.177, 21.933], [0.038, 0.001, 21.933], [0.038, 4.177, 21.933], [6.302, 0.005, 23.496], [6.303, 4.18, 23.496], [2.128, 0.004, 23.495], [2.126, 4.18, 23.496], [4.211, 2.088, 23.486], [4.211, 6.266, 23.487], [0.035, 2.09, 23.487], [0.036, 6.264, 23.486]]}, "structure_relaxed_in_r2scan": {"lattice_angstrom": [[8.351, 0.0, 0.0], [0.0, 8.351, 0.0], [-2.049, -2.103, 40.719]], "species": ["Hf", "Hf", "Hf", "Hf", "Ga", "Ga", "Ga", "Ga", "Ni", "Ni", "Ni", "Ni", "Ni", "Ni", "Ni", "Ni", "Ga", "Ga", "Ga", "Ga", "Hf", "Hf", "Hf", "Hf", "Sb", "Sb", "Sb", "Sb", "Ga", "Ga", "Ga", "Ga", "As", "As", "As", "As", "Ga", "Ga", "Ga", "Ga", "Sb", "Sb", "Sb", "Sb", "Ga", "Ga", "Ga", "Ga", "As", "As", "As", "As", "Ga", "Ga", "Ga", "Ga", "Sb", "Sb", "Sb", "Sb", "Ga", "Ga", "Ga", "Ga", "As", "As", "As", "As", "Ga", "Ga", "Ga", "Ga", "Sb", "Sb", "Sb", "Sb", "Ga", "Ga", "Ga", "Ga", "As", "As", "As", "As", "Ga", "Ga", "Ga", "Ga", "Sb", "Sb", "Sb", "Sb", "Hf", "Hf", "Hf", "Hf", "Ga", "Ga", "Ga", "Ga", "Ni", "Ni", "Ni", "Ni", "Ni", "Ni", "Ni", "Ni", "Ga", "Ga", "Ga", "Ga", "Hf", "Hf", "Hf", "Hf", "Ni", "Ni", "Ni", "Ni", "Ni", "Ni", "Ni", "Ni", "Ga", "Ga", "Ga", "Ga", "Hf", "Hf", "Hf", "Hf", "Ni", "Ni", "Ni", "Ni", "Ni", "Ni", "Ni", "Ni"], "cartesian_positions_angstrom": [[-0.001, 0.017, -15.69], [4.174, 4.192, -15.69], [4.174, 0.017, -15.69], [8.35, 4.193, -15.69], [6.263, 6.281, -15.658], [2.089, 2.105, -15.658], [6.264, 2.105, -15.658], [2.087, 6.28, -15.658], [4.177, 6.279, -14.22], [8.352, 6.28, -14.22], [4.181, 2.104, -14.22], [0.006, 2.104, -14.22], [6.26, 0.02, -14.034], [2.084, 4.194, -14.034], [6.26, 4.196, -14.034], [2.084, 0.018, -14.034], [4.173, 8.368, -12.744], [8.349, 4.193, -12.744], [8.349, 0.017, -12.744], [4.173, 4.192, -12.744], [2.088, 6.28, -12.448], [6.264, 2.105, -12.448], [6.263, 6.281, -12.447], [2.088, 2.105, -12.447], [0.0, 6.265, -10.38], [4.175, 6.265, -10.38], [4.177, 2.089, -10.38], [8.352, 2.089, -10.38], [4.177, 8.354, -8.672], [8.352, 8.354, -8.672], [4.177, 4.179, -8.672], [8.352, 4.179, -8.672], [6.264, 8.352, -7.286], [6.264, 4.177, -7.286], [2.089, 0.001, -7.286], [2.089, 4.177, -7.286], [6.264, 6.265, -5.908], [6.264, 2.089, -5.908], [2.088, 6.265, -5.908], [2.088, 2.089, -5.908], [8.351, 6.264, -4.326], [0.0, 2.088, -4.326], [4.176, 6.264, -4.326], [4.176, 2.088, -4.326], [0.0, 0.0, -2.748], [0.0, 4.176, -2.748], [4.176, 0.0, -2.748], [4.176, 4.176, -2.748], [6.264, 8.351, -1.374], [6.264, 4.176, -1.374], [2.088, 0.0, -1.374], [2.088, 4.176, -1.374], [6.264, 6.264, 0.0], [6.264, 2.088, 0.0], [2.088, 6.264, 0.0], [2.088, 2.088, 0.0], [8.351, 6.264, 1.579], [0.0, 2.088, 1.579], [4.176, 6.264, 1.579], [4.176, 2.088, 1.579], [0.0, 0.0, 3.158], [0.0, 4.176, 3.158], [4.176, 0.0, 3.158], [4.176, 4.176, 3.158], [6.264, 8.351, 4.531], [6.264, 4.176, 4.531], [2.088, 0.0, 4.531], [2.088, 4.176, 4.531], [6.26, 6.263, 5.912], [6.26, 2.088, 5.912], [2.085, 6.263, 5.912], [2.085, 2.088, 5.912], [-0.003, 6.259, 7.491], [4.172, 2.084, 7.491], [4.172, 6.259, 7.491], [-0.003, 2.084, 7.491], [4.172, -0.004, 9.072], [4.172, 4.171, 9.072], [-0.004, -0.004, 9.072], [-0.004, 4.171, 9.072], [2.084, -0.005, 10.449], [6.259, -0.005, 10.45], [6.259, 4.171, 10.45], [2.084, 4.171, 10.449], [6.268, 6.258, 11.835], [2.092, 6.258, 11.835], [6.268, 2.083, 11.835], [2.092, 2.083, 11.835], [0.001, 6.26, 13.542], [4.177, 2.085, 13.542], [4.177, 6.261, 13.542], [0.001, 2.084, 13.542], [0.034, 4.172, 15.61], [4.211, -0.002, 15.61], [0.035, -0.003, 15.61], [4.21, 4.173, 15.61], [2.123, 2.086, 15.906], [6.299, 2.086, 15.906], [6.299, 6.262, 15.906], [2.123, 6.262, 15.906], [2.127, -0.001, 17.196], [6.301, 4.175, 17.196], [2.125, 4.174, 17.196], [6.303, -0.001, 17.196], [4.211, 6.262, 17.382], [0.036, 6.257, 17.382], [4.212, 2.086, 17.382], [0.036, 2.081, 17.382], [0.039, -0.003, 18.819], [4.214, 4.175, 18.819], [4.215, -0.001, 18.819], [0.039, 4.173, 18.819], [6.302, 2.086, 18.851], [2.126, 2.086, 18.851], [2.126, 6.262, 18.851], [6.302, 6.262, 18.851], [0.038, 2.089, 20.34], [0.038, 6.264, 20.34], [4.214, 2.09, 20.339], [4.214, 6.266, 20.34], [6.302, 4.174, 20.398], [6.302, -0.002, 20.398], [2.126, 4.174, 20.398], [2.126, -0.002, 20.398], [2.126, 2.088, 21.939], [2.126, 6.264, 21.939], [6.302, 2.088, 21.939], [6.302, 6.264, 21.939], [4.214, 0.001, 21.939], [4.214, 4.177, 21.939], [0.039, 0.001, 21.939], [0.038, 4.176, 21.939], [6.302, 0.002, 23.54], [6.301, 4.178, 23.54], [2.126, 0.002, 23.54], [2.125, 4.178, 23.54], [4.213, 2.089, 23.48], [4.214, 6.264, 23.48], [0.038, 2.088, 23.48], [0.038, 6.264, 23.48]]}}, {"contact_face": "(100)", "contact_strains_percent": [-2.0, -2.0], "area_angstrom2": 87.2, "formula": "As20Ga61Hf25Ni40Sb20", "electron_barrier_eV": -0.03, "hole_barrier_eV": 0.44, "interface_energy_J_per_m2": 0.76, "rough_electron_barriers_at_the_semiconductors_upper_and_lower_faces_from_the_field_in_its_middle_eV": [0.06, -0.11], "k_mesh": [4, 4, 1], "largest_force_eV_per_angstrom": 0.054, "relaxation_settled": true, "thickest_mixed_layer_angstrom": 0.0, "contact_atoms": 90, "contact_atoms_over_3.6_angstrom_from_the_semiconductors": 71, "structure_from_the_learned_potential": {"lattice_angstrom": [[4.176, 8.351, 0.0], [-8.351, 4.176, 0.0], [-2.035, 1.744, 37.636]], "species": ["Ga", "Ga", "Ga", "Hf", "Ga", "Ga", "Hf", "Hf", "Hf", "Hf", "Ni", "Ni", "Ni", "Ni", "Ni", "Ni", "Ni", "Ni", "Ni", "Ni", "Hf", "Ga", "Ga", "Ga", "Ga", "Ga", "Hf", "Hf", "Hf", "Hf", "Sb", "Sb", "Sb", "Sb", "Sb", "Ga", "Ga", "Ga", "Ga", "Ga", "As", "As", "As", "As", "As", "Ga", "Ga", "Ga", "Ga", "Ga", "Sb", "Sb", "Sb", "Sb", "Sb", "Ga", "Ga", "Ga", "Ga", "Ga", "As", "As", "As", "As", "As", "Ga", "Ga", "Ga", "Ga", "Ga", "Sb", "Sb", "Sb", "Sb", "Sb", "Ga", "Ga", "Ga", "Ga", "Ga", "As", "As", "As", "As", "As", "Ga", "Ga", "Ga", "Ga", "Ga", "Sb", "Sb", "Sb", "Sb", "Sb", "Ga", "Ga", "Ga", "Ga", "Ga", "As", "Ga", "As", "As", "As", "As", "Hf", "Hf", "Hf", "Hf", "Ga", "Ga", "Ga", "Ga", "Ga", "Hf", "Ni", "Ni", "Ni", "Ni", "Ni", "Ni", "Ni", "Ni", "Ni", "Ni", "Hf", "Hf", "Hf", "Hf", "Ga", "Ga", "Ga", "Ga", "Ga", "Hf", "Ni", "Ni", "Ni", "Ni", "Ni", "Ni", "Ni", "Ni", "Ni", "Ni", "Ga", "Ga", "Ga", "Ga", "Ga", "Hf", "Hf", "Hf", "Hf", "Hf", "Ni", "Ni", "Ni", "Ni", "Ni", "Ni", "Ni", "Ni", "Ni", "Ni"], "cartesian_positions_angstrom": [[-4.02, 6.287, -15.958], [-7.355, 3.712, -15.741], [-0.684, 8.873, -15.728], [2.23, 8.367, -15.889], [-1.444, 2.933, -15.711], [1.746, 5.466, -15.721], [-3.602, 9.074, -15.648], [-6.796, 6.694, -15.654], [-1.256, 5.866, -15.629], [-4.428, 3.516, -15.632], [-4.865, 10.885, -14.247], [0.516, 7.203, -14.228], [-3.152, 1.704, -14.233], [-0.235, 1.198, -14.243], [0.153, 4.204, -14.081], [-5.516, 8.299, -13.967], [-1.936, 10.461, -14.056], [-2.026, 7.811, -13.931], [-2.507, 4.251, -13.902], [-6.034, 4.741, -13.921], [-4.041, 6.275, -13.144], [2.236, 8.387, -12.92], [-6.937, 6.709, -12.827], [-1.146, 5.861, -12.762], [-3.589, 9.222, -12.754], [-4.445, 3.315, -12.741], [1.808, 5.726, -12.41], [-1.444, 2.687, -12.356], [-0.461, 8.782, -12.334], [-7.624, 3.751, -12.353], [-0.089, 6.269, -10.296], [-4.456, 10.262, -10.296], [-3.593, 2.286, -10.272], [0.608, 2.078, -10.184], [-4.663, 6.279, -10.273], [-0.009, 8.445, -8.76], [-4.11, 12.423, -8.703], [-4.212, 4.246, -8.646], [-0.0, 4.212, -8.591], [-4.218, 8.278, -8.619], [-6.258, 4.112, -7.255], [2.081, 4.213, -7.215], [2.102, 8.369, -7.379], [-2.113, 4.198, -7.276], [-2.087, 8.362, -7.334], [-2.09, 10.402, -5.89], [-6.274, 6.248, -5.899], [2.087, 6.315, -5.898], [-2.09, 2.089, -5.921], [-2.074, 6.288, -5.911], [-4.176, 2.088, -4.326], [-4.176, 6.264, -4.326], [-4.176, 10.439, -4.326], [0.0, 2.088, -4.326], [0.0, 6.264, -4.326], [-4.176, 4.176, -2.748], [-4.176, 8.351, -2.748], [0.0, 0.0, -2.748], [0.0, 4.176, -2.748], [0.0, 8.351, -2.748], [-6.264, 4.176, -1.374], [2.088, 4.176, -1.374], [2.088, 8.351, -1.374], [-2.088, 4.176, -1.374], [-2.088, 8.351, -1.374], [-2.088, 10.439, 0.0], [-6.264, 6.264, 0.0], [2.088, 6.264, 0.0], [-2.088, 2.088, 0.0], [-2.088, 6.264, 0.0], [-4.176, 2.088, 1.579], [-4.176, 6.264, 1.579], [-4.176, 10.439, 1.579], [0.0, 2.088, 1.579], [0.0, 6.264, 1.579], [-4.176, 4.176, 3.158], [-4.176, 8.351, 3.158], [0.0, 0.0, 3.158], [0.0, 4.176, 3.158], [0.0, 8.351, 3.158], [-6.264, 4.176, 4.531], [2.088, 4.176, 4.531], [2.088, 8.351, 4.531], [-2.088, 4.176, 4.531], [-2.088, 8.351, 4.531], [-2.117, 10.459, 5.96], [-6.25, 6.239, 5.886], [2.154, 6.29, 5.948], [-2.12, 2.074, 5.886], [-2.109, 6.262, 5.843], [-0.044, 6.284, 7.398], [-4.14, 6.24, 7.473], [-0.013, 2.067, 7.411], [-4.158, 10.568, 7.647], [-4.17, 2.073, 7.561], [0.069, 4.206, 8.919], [-4.24, 8.326, 9.026], [4.001, 8.588, 9.329], [-3.906, 4.189, 9.106], [-0.197, 8.268, 9.063], [2.053, 4.152, 10.385], [0.98, 1.994, 10.916], [-2.262, 8.476, 10.519], [-1.793, 3.645, 10.437], [-5.869, 4.044, 10.568], [1.836, 7.796, 10.426], [-1.486, 1.364, 12.114], [-0.254, 7.576, 12.293], [-3.562, 4.443, 12.369], [-2.452, 10.52, 12.364], [2.678, 6.795, 12.697], [-3.147, 7.599, 12.773], [-0.705, 4.334, 12.714], [-6.352, 4.998, 12.911], [0.168, 10.166, 13.017], [-6.141, 8.035, 13.066], [0.736, 5.926, 13.836], [-4.099, 9.527, 13.906], [-4.53, 6.073, 13.993], [-4.037, 12.208, 14.007], [-1.884, 5.971, 14.073], [0.224, 2.255, 13.665], [-1.483, 8.926, 14.28], [1.384, 8.444, 14.235], [-2.281, 2.981, 14.237], [-5.135, 3.466, 14.365], [2.688, 6.626, 15.576], [-3.251, 7.629, 15.654], [-0.406, 4.248, 15.537], [-6.528, 5.296, 15.644], [-2.732, 10.615, 15.687], [-3.447, 4.696, 15.718], [-1.05, 1.291, 15.649], [-0.276, 7.202, 15.707], [-6.013, 8.036, 15.919], [0.234, 10.133, 15.955], [0.553, 2.613, 17.376], [-1.834, 5.914, 17.176], [-4.316, 9.331, 17.351], [1.57, 8.243, 17.123], [-5.364, 3.633, 17.11], [-4.004, 12.197, 17.177], [-2.043, 3.164, 17.089], [-4.777, 6.286, 17.349], [1.009, 5.583, 17.35], [-1.615, 8.784, 17.163], [2.767, 6.788, 18.813], [0.198, 10.113, 18.842], [-6.53, 5.105, 18.807], [-0.631, 4.334, 18.83], [-3.119, 7.552, 18.8], [-6.044, 8.032, 18.808], [-0.228, 7.296, 18.813], [-2.614, 10.574, 18.805], [-1.163, 1.333, 18.779], [-3.522, 4.568, 18.782], [1.022, 5.602, 20.264], [-1.635, 8.773, 20.485], [-3.962, 12.222, 20.414], [-2.164, 3.093, 20.487], [-4.754, 6.276, 20.247], [0.546, 2.56, 20.245], [-1.898, 5.942, 20.429], [-4.309, 9.318, 20.261], [1.54, 8.308, 20.484], [-5.299, 3.597, 20.49]]}, "structure_relaxed_in_r2scan": {"lattice_angstrom": [[4.176, 8.351, 0.0], [-8.351, 4.176, 0.0], [-2.007, 1.732, 37.653]], "species": ["Ga", "Ga", "Ga", "Hf", "Ga", "Ga", "Hf", "Hf", "Hf", "Hf", "Ni", "Ni", "Ni", "Ni", "Ni", "Ni", "Ni", "Ni", "Ni", "Ni", "Hf", "Ga", "Ga", "Ga", "Ga", "Ga", "Hf", "Hf", "Hf", "Hf", "Sb", "Sb", "Sb", "Sb", "Sb", "Ga", "Ga", "Ga", "Ga", "Ga", "As", "As", "As", "As", "As", "Ga", "Ga", "Ga", "Ga", "Ga", "Sb", "Sb", "Sb", "Sb", "Sb", "Ga", "Ga", "Ga", "Ga", "Ga", "As", "As", "As", "As", "As", "Ga", "Ga", "Ga", "Ga", "Ga", "Sb", "Sb", "Sb", "Sb", "Sb", "Ga", "Ga", "Ga", "Ga", "Ga", "As", "As", "As", "As", "As", "Ga", "Ga", "Ga", "Ga", "Ga", "Sb", "Sb", "Sb", "Sb", "Sb", "Ga", "Ga", "Ga", "Ga", "Ga", "As", "Ga", "As", "As", "As", "As", "Hf", "Hf", "Hf", "Hf", "Ga", "Ga", "Ga", "Ga", "Ga", "Hf", "Ni", "Ni", "Ni", "Ni", "Ni", "Ni", "Ni", "Ni", "Ni", "Ni", "Hf", "Hf", "Hf", "Hf", "Ga", "Ga", "Ga", "Ga", "Ga", "Hf", "Ni", "Ni", "Ni", "Ni", "Ni", "Ni", "Ni", "Ni", "Ni", "Ni", "Ga", "Ga", "Ga", "Ga", "Ga", "Hf", "Hf", "Hf", "Hf", "Hf", "Ni", "Ni", "Ni", "Ni", "Ni", "Ni", "Ni", "Ni", "Ni", "Ni"], "cartesian_positions_angstrom": [[-4.03, 6.301, -15.869], [-7.361, 3.746, -15.775], [-0.68, 8.855, -15.765], [2.216, 8.373, -15.82], [-1.476, 2.929, -15.72], [1.766, 5.475, -15.727], [-3.586, 9.157, -15.69], [-6.867, 6.712, -15.699], [-1.203, 5.854, -15.657], [-4.428, 3.456, -15.662], [-4.839, 10.888, -14.232], [0.478, 7.222, -14.213], [-3.175, 1.707, -14.189], [-0.208, 1.179, -14.245], [0.158, 4.222, -14.066], [-5.484, 8.272, -13.979], [-1.924, 10.466, -14.059], [-2.068, 7.78, -13.971], [-2.526, 4.263, -13.9], [-5.995, 4.789, -13.962], [-4.038, 6.272, -13.077], [2.239, 8.39, -12.87], [-6.946, 6.72, -12.874], [-1.143, 5.864, -12.783], [-3.584, 9.206, -12.787], [-4.454, 3.346, -12.751], [1.821, 5.737, -12.418], [-1.442, 2.686, -12.366], [-0.486, 8.803, -12.364], [-7.599, 3.753, -12.387], [-0.112, 6.238, -10.306], [-4.435, 10.255, -10.314], [-3.55, 2.3, -10.288], [0.66, 2.061, -10.16], [-4.722, 6.26, -10.193], [-0.003, 8.444, -8.811], [-4.098, 12.392, -8.706], [-4.238, 4.193, -8.615], [-0.011, 4.206, -8.588], [-4.215, 8.302, -8.598], [-6.272, 4.092, -7.22], [2.074, 4.218, -7.206], [2.094, 8.364, -7.383], [-2.119, 4.19, -7.262], [-2.065, 8.354, -7.333], [-2.09, 10.372, -5.88], [-6.274, 6.248, -5.9], [2.086, 6.324, -5.901], [-2.09, 2.077, -5.925], [-2.068, 6.285, -5.913], [-4.176, 2.088, -4.326], [-4.176, 6.264, -4.326], [-4.176, 10.439, -4.326], [0.0, 2.088, -4.326], [0.0, 6.264, -4.326], [-4.176, 4.176, -2.748], [-4.176, 8.351, -2.748], [0.0, 0.0, -2.748], [0.0, 4.176, -2.748], [0.0, 8.351, -2.748], [-6.264, 4.176, -1.374], [2.088, 4.176, -1.374], [2.088, 8.351, -1.374], [-2.088, 4.176, -1.374], [-2.088, 8.351, -1.374], [-2.088, 10.439, 0.0], [-6.264, 6.264, 0.0], [2.088, 6.264, 0.0], [-2.088, 2.088, 0.0], [-2.088, 6.264, 0.0], [-4.176, 2.088, 1.579], [-4.176, 6.264, 1.579], [-4.176, 10.439, 1.579], [0.0, 2.088, 1.579], [0.0, 6.264, 1.579], [-4.176, 4.176, 3.158], [-4.176, 8.351, 3.158], [0.0, 0.0, 3.158], [0.0, 4.176, 3.158], [0.0, 8.351, 3.158], [-6.264, 4.176, 4.531], [2.088, 4.176, 4.531], [2.088, 8.351, 4.531], [-2.088, 4.176, 4.531], [-2.088, 8.351, 4.531], [-2.12, 10.465, 5.98], [-6.248, 6.235, 5.89], [2.138, 6.292, 5.957], [-2.14, 2.08, 5.884], [-2.107, 6.259, 5.846], [-0.055, 6.338, 7.415], [-4.138, 6.246, 7.47], [-0.031, 2.103, 7.369], [-4.175, 10.596, 7.65], [-4.171, 2.092, 7.585], [0.055, 4.229, 8.894], [-4.26, 8.338, 9.004], [3.882, 8.63, 9.283], [-3.892, 4.214, 9.132], [-0.239, 8.312, 9.133], [2.039, 4.063, 10.336], [0.988, 1.9, 10.844], [-2.334, 8.495, 10.544], [-1.783, 3.646, 10.427], [-5.858, 4.029, 10.587], [1.824, 7.621, 10.384], [-1.519, 1.339, 12.012], [-0.256, 7.565, 12.265], [-3.54, 4.466, 12.387], [-2.46, 10.512, 12.388], [2.697, 6.79, 12.733], [-3.164, 7.594, 12.805], [-0.692, 4.329, 12.716], [-6.332, 5.003, 12.916], [0.172, 10.166, 12.947], [-6.162, 8.03, 13.03], [0.749, 5.913, 13.83], [-4.127, 9.486, 13.947], [-4.568, 6.107, 14.047], [-4.024, 12.205, 13.991], [-1.865, 5.975, 14.068], [0.2, 2.227, 13.598], [-1.463, 8.892, 14.265], [1.393, 8.424, 14.199], [-2.238, 2.954, 14.184], [-5.12, 3.476, 14.36], [2.695, 6.676, 15.61], [-3.148, 7.61, 15.702], [-0.423, 4.231, 15.537], [-6.54, 5.236, 15.658], [-2.713, 10.589, 15.697], [-3.441, 4.678, 15.724], [-1.036, 1.299, 15.677], [-0.224, 7.194, 15.735], [-5.972, 8.027, 15.838], [0.263, 10.127, 15.857], [0.597, 2.649, 17.335], [-1.781, 5.86, 17.174], [-4.34, 9.298, 17.309], [1.537, 8.311, 17.212], [-5.298, 3.557, 17.166], [-3.999, 12.171, 17.204], [-2.066, 3.114, 17.148], [-4.792, 6.3, 17.298], [1.041, 5.541, 17.321], [-1.508, 8.851, 17.24], [2.755, 6.77, 18.823], [0.225, 10.114, 18.826], [-6.481, 5.111, 18.793], [-0.596, 4.296, 18.853], [-3.113, 7.571, 18.79], [-6.025, 8.025, 18.818], [-0.217, 7.209, 18.819], [-2.666, 10.57, 18.813], [-1.066, 1.329, 18.788], [-3.492, 4.638, 18.771], [1.084, 5.568, 20.32], [-1.558, 8.794, 20.417], [-3.924, 12.237, 20.4], [-2.22, 3.053, 20.423], [-4.762, 6.302, 20.295], [0.614, 2.565, 20.289], [-1.886, 5.933, 20.422], [-4.318, 9.27, 20.31], [1.512, 8.36, 20.417], [-5.229, 3.547, 20.404]]}}], "notes_on_the_results": {"notes": ["at electron barriers under 0.19 eV the Fermi level is inside r²SCAN's own conduction band, whose electrons may hold the barrier up", "the search could add or remove atoms at the chemical potentials given, as if from a reservoir, and the interface energy includes what that gained; had the two crystals been their only source, with pure elements left over or the alloy's proportions shifted, the same cells would give 1.16 J/m², or less if those elements reacted in turn", "along (001) this ordered alloy is a stack of pure planes, and the search tried only three of each face's four endings, so which parent compound's layer meets the contact, and a surplus of up to a plane, may come from that limit or from only a slight preference"]}, "run_times": ["structure search with the learned potential PET-MAD, 2 runs (140 to 166 atoms): 561 to 1,058 s each on 16 vCPUs (AMD EPYC).", "r²SCAN relaxation in our DFT code, 2 runs (140 to 166 atoms): 286 to 701 s each on 16 vCPUs (AMD EPYC).", "r²SCAN single point in our DFT code (140 atoms): 947 s on 60 vCPUs (AMD EPYC).", "r²SCAN single point in our DFT code (166 atoms): 295 s on 60 vCPUs (AMD EPYC)."]}